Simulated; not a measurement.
{"formula": "Ca2MgBiSb", "space_group": "Cmc2_1", "property": "dielectric response", "method": {"name": "r²SCAN perturbation theory for the field, and r²SCAN+rVV10 finite displacements for the vibrations, at 0 K", "program": "dft", "known_error": "In our tests against measurements, in r²SCAN, electronic permittivities of main-group and closed-shell compounds were typically 4% too high (65 crystals), and static ones under 20 were 4% off (85, mostly measured at room temperature)."}, "notes": ["In our tests on crystals that have gaps under 1.5 eV and no Pb or Bi, the electronic permittivity was up to 40% off.", "The indices and the reflectance, at normal incidence, hold well below the gap and above the vibrations, and the polarisability is by Clausius and Mossotti's relation. A single permittivity is a mean over directions, and the single index and the reflectance follow from the mean electronic permittivity. The principal indices are listed lowest first, and the birefringence is their spread.", "Tensors have x along a and y in the plane of a and b, and a Born tensor is that of the atom at its site's listed position, with a row for each direction of the field. An element's sites are numbered in the structure's order.", "The listed frequencies are harmonic, at Γ and transverse, with each degenerate set given once. Stability away from Γ wasn't calculated.", "The static permittivity is for a cell that keeps its shape, so it leaves out any part from a piezoelectric strain.", "The remaining notes are on the crystal's structure and ground state.", "The ground state's two gaps alone don't show whether spin–orbit coupling has inverted the bands.", "Without spin–orbit coupling, the gap in r²SCAN+rVV10 of a compound of Pb, Bi or Po can be far wider than the real one, as it is in PbTe and Bi₂Te₃.", "With spin–orbit coupling a gap in r²SCAN+rVV10 is usually too narrow, unless the bands are inverted, so it needn't be nearer the real one than the gap without."], "caution": "Some of these results are doubtful; see the notes after them.", "structure": {"cell": {"a": 4.685, "b": 17.576, "c": 7.301}, "sites": [["Ca", "4a", 0, 0.0218, 0], ["Ca", "4a", 0, 0.1953, 0.3023], ["Mg", "4a", 0, 0.4012, 0.1681], ["Bi", "4a", 0, 0.1784, 0.777], ["Sb", "4a", 0, 0.4356, 0.7814]], "relaxed_in": "r²SCAN+rVV10", "starting_structure": "a calculated one from the Open Quantum Materials Database"}, "values": {"static_permittivity": 19.5, "electronic_permittivity": 10.3, "ionic_permittivity": 9.17, "refractive_index": 3.21, "principal_refractive_indices": [3.182, 3.213, 3.241], "birefringence": 0.059, "reflectance_below_the_gap": 0.276, "electronic_polarisability_Å3_per_formula_unit": 27.1, "static_permittivity_tensor": [[16.3, 0, 0], [0, 17.5, 0], [0, 0, 24.6]], "electronic_permittivity_tensor": [[10.3, 0, 0], [0, 10.5, 0], [0, 0, 10.1]], "born_charges_e": [{"site": "Ca1", "mean": 2.04, "tensor": [[2.41, 0, 0], [0, 1.73, -0.25], [0, -0.16, 1.99]]}, {"site": "Ca2", "mean": 2.54, "tensor": [[2.47, 0, 0], [0, 2.93, -0.09], [0, -0.29, 2.23]]}, {"site": "Mg", "mean": 1.61, "tensor": [[1.83, 0, 0], [0, 1.48, -0.16], [0, 0.05, 1.53]]}, {"site": "Bi", "mean": -2.94, "tensor": [[-3.05, 0, 0], [0, -3.12, -0.09], [0, 0.01, -2.64]]}, {"site": "Sb", "mean": -3.26, "tensor": [[-3.65, 0, 0], [0, -3.02, 0.36], [0, 0.18, -3.11]]}], "infrared_active_frequencies_cm-1": [48, 59, 60, 79, 85, 86, 97, 102, 115, 137, 143, 149, 161, 172, 173, 178, 182, 192, 244, 253, 258, 263], "permittivity_that_each_adds": [0.04, 0.15, 2.5, 1.03, 0.01, 0.02, 0.0, 0.01, 0.01, 0.39, 0.56, 2.13, 0.16, 0.0, 0.0, 1.43, 0.39, 0.04, 0.04, 0.06, 0.04, 0.16], "other_optical_frequencies_cm-1": [63, 98, 142, 161, 262], "highest_polar_longitudinal_frequency_cm-1": 273}, "ground_state": {"method": "r²SCAN+rVV10", "program": "dft", "energy_above_hull_meV_per_atom": 0, "magnetic_order": "none"}, "notes_on_the_results": {"notes": ["The least direct gap is only 0.90 eV in r²SCAN+rVV10, whose gaps are usually too narrow, and spin–orbit coupling is left out, so the electronic permittivity and the figures that follow from it may be far off.", "Of the 9.17 that the ions add to the mean permittivity, 2.50 comes from the vibration at 60 cm⁻¹ (kinetic energy 44% Bi, 39% Ca and 15% Sb), 2.13 from that at 149 cm⁻¹ (72% Ca and 16% Sb) and 1.43 from that at 178 cm⁻¹ (73% Ca and 22% Sb). The lowest vibration that adds 0.1 or more is at 59 cm⁻¹ (71% Bi and 17% Sb), and adds 0.15. The polar vibrations' mean frequency, weighted by what each adds and taken over inverse squares, is 90 cm⁻¹.", "The lowest optical vibration's kinetic energy is 95% Bi, and the highest one's 89% Mg.", "Spin–orbit coupling more than halves the gap in r²SCAN+rVV10, so these values, which leave it out, may be far off."]}, "run_times": {"this_property": ["r²SCAN+rVV10 finite-difference Γ-point phonons with their ground state (10 atoms, 120 k-points): 1.8 min on 16 vCPUs (AMD EPYC).", "r²SCAN DFPT permittivity and Born charges with their ground state (10 atoms, 120 k-points, 360-point k-mesh for the density and further k-points of its own for the field's response): 82 s on 16 vCPUs (AMD EPYC).", "Together these used 51 vCPU-minutes."]}}